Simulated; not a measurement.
{"film": "amorphous In–Ga oxide (In:Ga = 2:1)", "defect": "one H in an oxygen vacancy", "method": "Plane-wave PAW DFT in VASP 6.6.1, with the potentials In_d, Ga_d_GW, Zn, O and H, at 450 eV, in a periodic amorphous cell of about 72 metal atoms, made self-consistent at the one k-point (¼, ¼, ¼). Each run begins with a rough one in PBEsol, which in a charged cell gives a BRMIX warning, as it starts from neutral atoms. Every run is a single point at a structure that r²SCAN relaxed in our DFT code, in a cell that a learned potential had quenched. A defect's structure is a minimum from a search about one site. It needn't be the lowest there, nor its charge the stable one. The cell has one defect for about 100 O, and a uniform background cancels any charge. Its O are matched to the perfect film's by the least movement, which also names any vacant site, and a distance from the defect is from the nearest of that site and its H. r²SCAN and LAK are meta-GGAs, and HSE06 is a screened hybrid. A quadrupole coupling, as NMR sees it, is C_Q = eQV_zz/h, where V_zz is the largest principal value in size of the electric field gradient at the nucleus, with the atoms at rest and no spin. η is that tensor's asymmetry, from 0 to 1, and near 1 the sign of C_Q means little. Q is 2.85783 for ²H, −25.58 for ¹⁷O, 772 for ¹¹⁵In, 107 for ⁷¹Ga and 122 for ⁶⁷Zn, in mb (Pyykkö, Mol. Phys. 116, 1328, 2018), the last good to 8%. The cores are frozen, so their polarisation is left out. The atoms described are any H, any hydroxyl's O, the nearest metal to any H on metal and, where electrons are trapped, the nearby metal or pair of metals whose spheres gain most s electrons in r²SCAN. Beside an H, those must also match the metals that hold the electrons in our DFT code. If that leaves no O or no metal, the most changed one is added, which is that within 4 Å whose 1s level the defect moves most, up or down. In, Ga and Zn count as bonded to O within 2.65, 2.35 and 2.5 Å, and to H within 2.45, 2.2 and 2.25, and H to O within 1.3.", "film's_making": "The film is modelled by 8 cubic, periodic and stoichiometric cells of 180 atoms, with no surface and no hydrogen of their own. A learned potential cooled each from a melt, at 10 K/ps from 1,900 to 700 K, at no pressure. r²SCAN relaxed the cells to zero pressure, though a cube keeps a shear stress of about 1 GPa, and aged them: it put a vacancy (neutral, and +2) or a proton at each O, or a hydride beside each metal atom, relaxed, undid that and relaxed again, and kept any form that was over 0.04 eV lower with no O–O or metal–metal bond. A wider search can still find lower ones. A sputtered or ALD film isn't made so, and its structure may differ.", "known_errors": "Against PySCF's r²SCAN with all electrons in 11 small molecules, the gradients at In, Ga and Zn were on average 10 to 12% too small with the usual potentials, and 2 to 4% with semicore ones, which free the next s and p shells. With either they were about 4% too small at O, and 3% too large at H. In four cells of amorphous InGaZnO₄, semicore potentials raised In's by 10%, Ga's by 9% and Zn's by 4%. No value here is corrected for that. In five defects' cells with the usual potentials, a cutoff of 600 eV or four k-points moved an element's in r²SCAN by under 1% on average. No larger cell was tried, and no second code has repeated a film.", "lab_check": "Against seven measured couplings of Zn, Ga and O in crystalline oxides and hydroxides, r²SCAN's median miss was 20%, which misses our bar of 15%, LAK's 20% and HSE06's 18%. r²SCAN's were 20 to 26% too small at three Ga, 43% at the one Zn, and up to 17% too large at three O. With semicore potentials, which we tried afterwards, its median miss was 18%. We found none at In or H, or in a film.", "series": "Quadrupole couplings: single H atoms in oxygen vacancies in amorphous In–Ga oxide (In:Ga = 2:1)", "cell": {"name": "cell 3, site 81", "atoms_with_no_defect": "In48 Ga24 O108", "side_Å": 13.19, "film's_density_g/cm³": 6.44}, "charge": "−1", "hydrogen_is": "H on metal", "metals_about_the_vacant_site_in_the_perfect_film": "In2Ga2", "atoms_within_4_Å_of_the_defect_or_described_below,_by_their_numbers_in_this_cell,_xyz_in_Å": "the vacant site: 0.73 0.94 -0.05; H 179: 0.00 0.00 0.00; Ga 58: -1.37 0.76 -0.11; In 7: 2.02 2.15 -0.82; Ga 54: 1.78 1.19 1.56; In 19: 1.38 -1.12 -1.44; O 131: 2.13 -1.41 0.44; O 95: -2.67 -0.49 0.23; O 86: -1.58 1.20 -1.89; O 151: 0.83 -0.10 2.66; O 119: 3.04 0.33 -1.56; O 178: -1.65 2.08 1.23; Ga 67: 1.18 -1.85 1.93; O 137: -0.40 -2.01 -2.10; O 88: 0.87 2.93 -2.34; O 102: 1.42 2.82 2.38; O 113: -0.35 -2.76 1.69; O 72: 0.79 0.14 -3.22; O 87: 3.54 0.71 1.83; Ga 69: -0.43 3.19 2.30; In 25: -2.35 -1.96 1.67; Ga 64: -0.23 1.95 -3.45; Ga 70: -0.94 -0.88 -3.48; O 129: -0.18 4.40 0.92; In 3: 4.20 -0.70 0.38; O 170: 2.87 4.07 -1.09", "about_this_form": ["Its H is bonded as at charge +1, and metals nearby trap the two further electrons. Except in Ga-rich films with no In, such forms nearly always lie over their site's form at +1 in HSE06, even with the Fermi level at the conduction edge."], "nuclei": [{"nucleus": "²H of atom 179", "is": "an H on metal", "neighbours_(and_how_many_O_each_metal_has)": "Ga at 1.57 Å (3 O), In at 2.28 Å (5 O); nearest O at 2.60 and 2.72 Å", "C_Q_MHz": {"r²SCAN": 0.08, "LAK": 0.083, "HSE06": 0.08}, "η": {"r²SCAN": 0.12, "LAK": 0.12, "HSE06": 0.12}}, {"nucleus": "¹⁷O of atom 87", "is": "the most changed O within 4 Å", "neighbours_(and_how_many_O_each_metal_has)": "Ga at 1.84 Å (3 O), In at 2.09 Å (5 O), In at 2.13 Å (6 O)", "from_the_defect_Å": 3.39, "in_the_perfect_film": "Ga at 1.84 Å (4 O), In at 2.14 Å (6 O), In at 2.15 Å (5 O)", "moved_from_there_Å": 0.49, "in_the_perfect_film_in_r²SCAN": {"C_Q_MHz": 3.76, "η": 0.58}, "C_Q_MHz": {"r²SCAN": 4.37, "LAK": 3.98, "HSE06": 4.67}, "η": {"r²SCAN": 0.07, "LAK": 0.06, "HSE06": 0.08}}, {"nucleus": "⁷¹Ga of atom 58", "is": "the nearest metal to an H on metal", "neighbours": "O at 1.83, 1.85 and 1.90 Å; H at 1.57 Å; nearest metal Ga at 3.04 Å", "from_the_defect_Å": 1.57, "in_the_perfect_film": "O at 1.84, 1.86, 1.87 and 1.87 Å; nearest metal Ga at 3.11 Å", "moved_from_there_Å": 0.36, "in_the_perfect_film_in_r²SCAN": {"C_Q_MHz": 17.8, "η": 0.46}, "C_Q_MHz": {"r²SCAN": 11.3, "LAK": 11.1, "HSE06": 11.5}, "η": {"r²SCAN": 0.98, "LAK": 0.98, "HSE06": 0.96}}, {"nucleus": "¹¹⁵In of atom 7", "is": "a metal with a share of the trapped electrons", "neighbours": "O at 2.07, 2.12 and 2.21 Å; nearest metal Ga at 2.58 Å", "from_the_defect_Å": 1.93, "in_the_perfect_film": "O at 2.05, 2.06, 2.11, 2.26 and 2.41 Å; nearest metal Ga at 2.97 Å", "moved_from_there_Å": 0.61, "s_electrons_gained_in_r²SCAN": 0.17, "in_the_perfect_film_in_r²SCAN": {"C_Q_MHz": -338, "η": 0.83}, "C_Q_MHz": {"r²SCAN": -426, "LAK": -433, "HSE06": -452}, "η": {"r²SCAN": 0.32, "LAK": 0.3, "HSE06": 0.31}}, {"nucleus": "⁷¹Ga of atom 54", "is": "a metal with a share of the trapped electrons", "neighbours": "O at 1.84, 1.86 and 1.94 Å; nearest metal In at 2.58 Å", "from_the_defect_Å": 1.94, "in_the_perfect_film": "O at 1.84, 1.85, 1.85 and 1.89 Å; nearest metal Ga at 3.03 Å", "moved_from_there_Å": 0.31, "s_electrons_gained_in_r²SCAN": 0.08, "in_the_perfect_film_in_r²SCAN": {"C_Q_MHz": -10.0, "η": 0.48}, "C_Q_MHz": {"r²SCAN": 15.0, "LAK": 15.7, "HSE06": 15.4}, "η": {"r²SCAN": 0.35, "LAK": 0.41, "HSE06": 0.37}}], "other_atoms_within_4_Å": {"columns": "the atom (and its neighbours), its distance from the defect in Å, C_Q in MHz in the perfect film in r²SCAN, the same here in r²SCAN, LAK and HSE06, and η here in r²SCAN", "rows": ["In 19 (5 O and 1 H, was 6 O) 2.28 257 -223 -222 -237 0.79", "O 131 (In2Ga) 2.60 5.13 4.91 4.60 5.11 0.48", "O 95 (In2Ga) 2.72 6.18 5.49 5.10 5.74 0.31", "O 86 (Ga3) 2.74 4.96 5.06 4.81 5.20 0.15", "O 151 (InGa3, was Ga3) 2.79 3.99 2.63 2.46 2.71 0.85", "O 119 (In4) 2.82 2.60 -2.06 -1.87 -2.18 0.45", "O 178 (Ga3) 2.92 6.92 7.04 6.65 7.24 0.38", "Ga 67 (4 O) 2.92 20.6 21.2 21.3 22.0 0.40", "O 137 (In2Ga) 2.93 5.25 4.72 4.42 4.91 0.18", "O 88 (In2Ga) 3.04 5.30 4.91 4.43 5.23 0.27", "O 102 (InGa2) 3.15 3.06 3.63 3.36 3.79 0.34", "O 113 (In2Ga) 3.26 5.84 5.62 5.17 5.90 0.23", "O 72 (In3Ga2) 3.26 -2.47 2.05 1.95 2.15 0.64", "Ga 69 (5 O) 3.46 -16.5 -20.3 -20.4 -20.9 0.71", "In 25 (6 O) 3.48 -182 -250 -249 -262 0.65", "Ga 64 (6 O) 3.67 -13.0 -16.2 -16.5 -16.6 0.96", "Ga 70 (5 O) 3.71 25.8 27.2 27.4 28.0 0.53", "O 129 (In2Ga) 3.72 5.06 4.77 4.39 5.06 0.13", "In 3 (6 O) 3.86 181 168 166 176 0.18", "O 170 (In2Ga, was In3Ga) 3.93 2.89 3.06 2.82 3.21 0.55"]}, "run_times": ["r²SCAN ground state, with core levels and field gradients, in VASP, 2 runs (180 atoms): 709 to 1,109 s each on 16 vCPUs (AMD EPYC).", "LAK ground state, with core levels and field gradients, in VASP (180 atoms): 752 s on 16 vCPUs (AMD EPYC).", "HSE06 ground state, with core levels and field gradients, in VASP (180 atoms): 2,104 s on 16 vCPUs (AMD EPYC)."]}